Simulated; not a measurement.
{"formula": "ScMnFe4", "space_group": "F-43m", "property": "plasma frequency and Fermi velocity", "method": {"name": "r²SCAN", "program": "The DFT code and BoltzTraP2 26.3.1", "known_error": "In our tests on 28 metals, its plasma frequencies missed the measured ones by 13% in the median and were mostly too high, most of all in the magnets Fe and FeSn, at 1.7 and 2.6 times the measured."}, "notes": ["BoltzTraP2 interpolated the bands from 104 irreducible k-points. The sums over the Fermi surface are at 300 K, without spin–orbit coupling. The plasma frequency is Drude's, unscreened. All electrons are taken to have one mean free path λ, which isn't calculated. Correlations that make electrons heavier are left out.", "These are the figures of the magnetic order that is given, and can change much with that order.", "The remaining notes are on the crystal's structure and ground state.", "r²SCAN puts the magnetic metals Cr, Fe and Co too low in energy beside many of their compounds, so one that has been made can seem unstable, most of all where that element is among its competing phases.", "r²SCAN can give a metal moments that are too large, or that the real one lacks, and can choose the wrong order."], "values": {"plasma_frequency_eV": 3.48, "rms_fermi_velocity_1e5_m_per_s": 2.21, "resistivity_times_mean_free_path_1e-16_ohm_m2": 11.9, "spin_polarisation_of_current_percent": 31}, "structure": {"cell": {"a": 6.95}, "sites": [["Sc", "4a", 0, 0, 0], ["Mn", "4c", 0.25, 0.25, 0.25], ["Fe", "16e", 0.6249, 0.6249, 0.6249]], "relaxed_in": "r²SCAN", "starting_structure": "a calculated one from the Alexandria database"}, "ground_state": {"method": "r²SCAN", "program": "dft", "energy_above_hull_meV_per_atom": 71, "magnetic_order": "ferrimagnetic"}, "notes_on_the_results": {"notes": ["The mean plasma frequency is 2.81 eV for the majority spin and 2.05 eV for the minority spin, which add in squares. In these sums the two spins have 0.17 and 1.16 states per eV and atom, with root-mean-square velocities of 5.03 and 1.39 × 10⁵ m/s. With one relaxation time, the current's spin polarisation is 31%, in favour of the majority spin."]}, "run_times": {"this_property": ["r²SCAN single point with band energies, 2 runs (6 atoms, 1,024 k-points, spin-polarised): 20 s (bands at 45 k-points) and 24 s (bands at 104 k-points) on 4 vCPUs (AMD EPYC).", "r²SCAN single point with band energies (6 atoms, 1,024 k-points, bands at 320 k-points, spin-polarised): 19 s on 16 vCPUs (AMD EPYC).", "BoltzTraP2, band interpolation and Boltzmann transport, 2 runs (6 atoms, 15 bands): 10 s (45 irreducible k-points) and 13 s (104 irreducible k-points) on 4 vCPUs (AMD EPYC).", "Together these used 9.5 vCPU-minutes."]}}